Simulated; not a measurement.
{"formula": "Rb2UBr5F", "space_group": "Cm", "property": "Bader charges", "method": {"name": "r²SCAN+U (U = 1 eV on uranium), with Bader's analysis of the density", "program": "our DFT code", "known_error": "In our tests on over 100 crystals, our DFT code's and VASP's mean charges of an element differed by 0.01 e in the median, and by about 0.3 e at most, in perchlorates, where our DFT code's match a calculation with all the electrons."}, "notes": ["Sites are numbered by element in the order of the structure's list, and are given only where an element's atoms differ by 0.05 e or more.", "A Bader charge is not an oxidation state: in a salt it's usually smaller, and in an alloy it also counts how the atoms share the space.", "Our own script averages the atoms' charges, and gives any maximum of the density on a bond between two like atoms of a non-metal or metalloid to those atoms.", "The values leave out spin–orbit coupling.", "The remaining notes are on the crystal's structure and ground state.", "The ground state's moments on uranium are the spins alone, without the orbital moments that spin–orbit coupling brings. The real moments on uranium, and their order, may be quite different, or they may vanish.", "An order of f orbitals can distort a crystal far more here than it really does.", "In our tests on UO₂, CeO₂ and CeF₃, the gap in r²SCAN+U was about 1 to 3 eV too narrow (against the measured gaps in Chen and Kaltsoyannis, J. Phys. Chem. C 126, 11426, 2022; Lukens et al., Chemical Science, 2023; and Itoh et al., Journal of Luminescence, 2009).", "With spin–orbit coupling a gap in r²SCAN+U is usually too narrow, so it needn't be nearer the real one than the gap without.", "r²SCAN+U can choose the wrong magnetic order, or give one to a crystal that really has none."], "caution": "The crystal's structure or ground state is in some doubt; see the notes after the results.", "structure": {"cell": {"a": 12.951, "b": 7.946, "c": 7.941, "beta": 127.12}, "sites": [["Rb", "2a", 0, 0, 0], ["Rb", "2a", 0.4955, 0, 0.534], ["U", "2a", 0.2466, 0, 0.7934], ["Br", "2a", 0.5089, 0, 0.981], ["Br", "4b", 0.2114, 0.2464, 0.5073], ["Br", "4b", 0.2909, 0.2514, 0.0807], ["F", "2a", 0.0557, 0, 0.688]], "relaxed_in": "r²SCAN+U (U = 1 eV on uranium)", "starting_structure": "a calculated one from the Alexandria database"}, "values": {"mean_charges_e": {"Rb": 0.89, "U": 2.36, "Br": -0.68, "F": -0.72}, "charges_of_unlike_sites_e": {"Br1": -0.64, "Br2": -0.7, "Br3": -0.69}, "mean_basin_volumes_Å3": {"Rb": 31.2, "U": 19.6, "Br": 42.6, "F": 19.3}}, "ground_state": {"method": "r²SCAN+U", "program": "our DFT code", "energy_above_hull_meV_per_atom": 30, "magnetic_order": "ferromagnetic", "kind_of_order_is_decided_in_this_method": false}, "notes_on_the_results": {"notes": ["The basins leave out 4% of the cell, where the density is under 0.001 electrons per bohr³.", "The remaining notes are on the crystal's structure and ground state.", "The crystal's relaxation moved far from the starting structure.", "The crystal's relaxation began in space group I4mm with 9 atoms in the primitive cell, and didn't keep that symmetry.", "The magnetic order is undecided, since the lowest states are too close to rank with confidence. The spins lie 7.6 Å or more apart and hardly couple, so they would be paramagnetic at all but the lowest temperatures.", "The gap depends on the order: in r²SCAN+U and on the same k-points, another state, with opposed spins and no net moment, has a gap that is 0.06 eV wider."]}, "run_times": {"this_property": ["Our DFT code, r²SCAN+U single point with Bader charges (9 atoms, 256 k-points, spin-polarised): 89 s on 16 vCPUs (Intel Xeon)."]}}